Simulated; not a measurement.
{"formula": "W4Mo3", "space_group": "C2/m", "property": "relaxed structure and formation energy", "method": {"name": "r²SCAN", "program": "dft", "known_error": "On alloys and other crystals with few anions or none in our tests, it missed measured formation enthalpies by 0.05 eV per atom and volumes by 1.5% on average. Its competing phases and elements may have used any of our builds. Put on one zero, their energies agreed within 0.13 meV per atom in nine of ten, but about one magnetic run in fifty ended in another state."}, "notes": ["A learned potential took the relaxation's first steps, and DFT finished it. No distortion of lower symmetry was looked for, except any that an order of spins or orbitals brings, so the crystal may be unstable against one.", "The values with spin–orbit coupling rest on a further run, with no atom moved. All the others leave it out.", "The hull is built from a list of measured and predicted phases of these elements, in the same method. Most of those were relaxed by a learned potential and then loosely by DFT, which in a few left the potential's cell as it was.", "In our tests the cohesive energies of 22 transition metals missed by 0.4 eV per atom on average, and a compound carries its elements' errors in proportion.", "The states at the Fermi level are averaged over about 0.1 eV.", "A label such as W1 counts that element's sites, in the structure's order.", "The formation energy is relative to bcc W and bcc Mo."], "structure": {"cell": {"a": 9.483, "b": 4.469, "c": 5.244, "beta": 95.81}, "sites": [["W", "4i", 0.1431, 0, 0.5717], ["W", "4i", 0.4293, 0, 0.7147], ["Mo", "2a", 0, 0, 0], ["Mo", "4i", 0.2853, 0, 0.1432]], "relaxed_in": "r²SCAN", "before_relaxation": {"source": "a calculated one from the Alexandria database", "space_group": "C2/m", "cell": {"a": 9.534, "b": 4.483, "c": 5.274, "beta": 95.81}, "sites": [["W", "4i", 0.1431, 0, 0.5717], ["W", "4i", 0.4291, 0, 0.7146], ["Mo", "2a", 0, 0, 0], ["Mo", "4i", 0.2855, 0, 0.1432]]}}, "values": {"formation_energy_eV_per_atom": -0.001, "energy_above_hull_meV_per_atom": 5, "cohesive_energy_eV_per_atom": 6.97, "band_gap_eV": 0.0, "states_at_fermi_level_per_eV_per_atom": 0.47, "unenhanced_sommerfeld_coefficient_mJ_per_K2_per_mol_of_atoms": 1.1, "density_g_per_cm3": 15.37, "volume_Å3_per_atom": 15.79, "magnetic_order": "none", "formation_energy_with_spin_orbit_eV_per_atom": 0.007, "band_gap_with_spin_orbit_eV": 0.0, "states_at_fermi_level_with_spin_orbit_per_eV_per_atom": 0.44, "dimensions_of_bonding": 3, "is_polar": false, "nearest_neighbours_Å": {"Mo–Mo": 2.73, "W–Mo": 2.73}, "neighbours": {"W1": "6 Mo (1 at 2.73, 3 at 2.74 and 2 at 3.16 Å) and 8 W (4 at 2.74 and 4 at 3.16 Å)", "W2": "7 Mo (4 at 2.73 to 2.75 and 3 at 3.16 to 3.17 Å) and 7 W (4 at 2.73 to 2.74 and 3 at 3.15 to 3.16 Å)", "Mo1": "6 Mo (2 at 2.73 and 4 at 3.16 Å) and 8 W (4 at 2.73, 2 at 2.74 and 2 at 3.16 Å)", "Mo2": "5 Mo (1 at 2.73, 2 at 2.74 and 2 at 3.16 Å) and 9 W (5 at 2.73 to 2.75 and 4 at 3.16 to 3.17 Å)"}, "lowest_mixture_of_other_formulas": [{"formula": "WMo", "space_group": "Pm-3m", "share_of_atoms": 0.809, "formation_energy_eV_per_atom": -0.008, "structure_is_from": "OQMD"}, {"formula": "W7Mo", "space_group": "R-3m", "share_of_atoms": 0.191, "formation_energy_eV_per_atom": -0.003, "structure_is_from": "Alexandria"}], "energy_above_that_mixture_meV_per_atom": 5}, "notes_on_the_results": {"notes": ["Another structure of this formula, one from Alexandria in space group I4/mmm, lies 1 meV per atom above the crystal, which counts as a tie, and has nearly the same volume.", "No lower state came from starting with parallel spins."]}, "run_times": {"relaxation_and_ground_state": ["The learned potential PET-MAD, first guess at the structure, which DFT may not use (7 atoms): 10 s on 4 vCPUs (Intel Xeon).", "r²SCAN single point, 4 runs (7 atoms): from 8 s (300 k-points, light settings) to 22 s (90 k-points, spin-polarised) on 4 vCPUs, summing to 56 s.", "r²SCAN single point (7 atoms, 864 k-points): 8 s on 16 vCPUs (AMD EPYC).", "r²SCAN relaxation, 2 runs (7 atoms): 10 s (360 k-points, 6 steps) and 11 s (864 k-points, 5 steps) on 16 vCPUs (AMD EPYC).", "r²SCAN single point with band energies (7 atoms, 486 k-points, bands at 578 k-points): 10 s on 16 vCPUs (AMD EPYC).", "r²SCAN single point with density of states (7 atoms, 162 k-points, 1,296-point k-mesh for the density of states): 7 s on 16 vCPUs (AMD EPYC).", "r²SCAN+SOC single point with density of states (7 atoms, 162 k-points, 1,296-point k-mesh for the density of states): 20 s on 16 vCPUs (AMD EPYC).", "Together these used 22 vCPU-minutes."]}}